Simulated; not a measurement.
{"formula": "CsGaCl3", "space_group": "P-1", "property": "band gap", "method": {"name": "HSE06, without phonons or spin–orbit coupling, but for the values that name the coupling", "program": "dft"}, "notes": ["HSE06's band edges were sought on its k-mesh, at points where the ground state's bands lie at or near their edges, and where its own levels pointed to a narrower gap. So a place that symmetry doesn't fix is usually taken from those bands, and is only rough.", "Coordinates of k are in the reciprocal axes of the conventional cell."], "structure": {"cell": {"a": 5.781, "b": 7.229, "c": 8.168, "alpha": 66.99, "beta": 82.31, "gamma": 87.09}, "sites": [["Cs", "2i", 0.2511, 0.1916, 0.1731], ["Ga", "2i", 0.073, 0.3961, 0.6374], ["Cl", "2i", 0.1957, 0.7356, 0.12], ["Cl", "2i", 0.2644, 0.1205, 0.6352], ["Cl", "2i", 0.2922, 0.5689, 0.7337]], "relaxed_in": "r²SCAN+rVV10", "starting_structure": "a guess, made by putting other elements into another crystal's structure, and relaxing or resizing it with learned potentials"}, "values": {"band_gap_eV": 5.03, "gap_type": "indirect", "valence_top_at": "zone-boundary point k = (0, 0, 0.5)", "conduction_bottom_at": "near k = (0.23, −0.08, 0.46)", "least_direct_gap_eV": 5.06, "least_direct_gap_at": "zone-boundary point k = (0, 0, 0.5)", "band_gap_with_spin_orbit_eV": 5.03}, "ground_state": {"method": "r²SCAN+rVV10", "program": "dft", "energy_above_hull_meV_per_atom": 0, "band_gap_eV": 4.32, "magnetic_order": "none"}, "notes_on_the_results": {"notes": ["At their nearest, the two edges' k-points lie 0.27 Å⁻¹ apart.", "Spin–orbit coupling doesn't change the gap in r²SCAN on this structure, and so is taken not to change HSE06's."], "on_the_method": {"known_error": "In our tests on ten ionic halides to which it gave 4 to 6 eV, HSE06 was 1.1 to 2.6 eV narrower than the measured band gap."}}, "run_times": {"this_property": ["HSE06 single point with band energies (10 atoms, 24 k-points, bands at 5 k-points): 14 s on 16 vCPUs (AMD EPYC).", "r²SCAN single point (10 atoms, 36 k-points): 9 s on 4 vCPUs (AMD EPYC).", "r²SCAN single point (10 atoms, 140 k-points): 10 s on 16 vCPUs (AMD EPYC).", "r²SCAN single point with band energies (10 atoms, 36 k-points, bands at 140 k-points): 12 s on 16 vCPUs (AMD EPYC).", "r²SCAN single point with band energies (10 atoms, 36 k-points, bands at 38 k-points): 13 s on 4 vCPUs (AMD EPYC).", "r²SCAN+SOC single point with band energies (10 atoms, 36 k-points, with a search for the band edges over many further k-points): 14 s on 16 vCPUs (AMD EPYC).", "Together these used 15 vCPU-minutes.", "Of these, the runs added for a study of the band edges with spin–orbit coupling (methods run: r²SCAN, r²SCAN+SOC) used 11 vCPU-minutes.", "A calculation may also rest on runs that weren't added for it."]}}